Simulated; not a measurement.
{"formula": "ScPTe", "space_group": "Pmm2", "property": "plasma frequency and Fermi velocity", "method": {"name": "r²SCAN+rVV10", "program": "The DFT code and BoltzTraP2 26.3.1", "known_error": "In our tests on 28 metals, its plasma frequencies missed the measured ones by 13% in the median and were mostly too high, most of all in the magnets Fe and FeSn, at 1.7 and 2.6 times the measured."}, "notes": ["BoltzTraP2 interpolated the bands from 1586 irreducible k-points. The sums over the Fermi surface are at 300 K, without spin–orbit coupling. The plasma frequency is Drude's, unscreened. All electrons are taken to have one mean free path λ, which isn't calculated. Correlations that make electrons heavier are left out."], "values": {"plasma_frequency_eV": 2.17, "rms_fermi_velocity_1e5_m_per_s": 4.03, "resistivity_times_mean_free_path_1e-16_ohm_m2": 49.2, "lowest_plasma_frequency_eV": 0.26, "highest_plasma_frequency_eV": 3.32, "resistivity_times_mean_free_path_along_best_axis_1e-16_ohm_m2": 20.1, "resistivity_times_mean_free_path_along_worst_axis_1e-16_ohm_m2": null}, "structure": {"cell": {"a": 3.585, "b": 11.15, "c": 3.725}, "sites": [["Sc", "2g", 0, 0.1915, 0], ["P", "1a", 0, 0, 0.5127], ["P", "1c", 0.5, 0, 0.9091], ["Te", "2h", 0.5, 0.314, 0.5021]], "relaxed_in": "r²SCAN+rVV10", "starting_structure": "a calculated one from the Alexandria database"}, "ground_state": {"method": "r²SCAN+rVV10", "program": "dft", "energy_above_hull_meV_per_atom": 118, "magnetic_order": "none"}, "notes_on_the_results": {"notes": ["The plasma frequency is 3.32 eV along a, 1.74 along c and 0.26 along b, with a root mean square of 2.17. On their own k-mesh, these sums have 0.27 states per eV and atom at the Fermi level.", "The resistivity times λ is 20.1 × 10⁻¹⁶ Ω m² along a, 93.5 along c and 1900 along b, with a harmonic mean of 49.2. A product of over 999 isn't given as a value, since it is only rough, and the k-mesh's noise can make it far too low."]}, "run_times": {"this_property": ["r²SCAN+rVV10 single point with band energies (6 atoms, 324 k-points, bands at 100 k-points): 17 s on 4 vCPUs (Intel Xeon).", "r²SCAN+rVV10 single point with band energies, 6 runs (6 atoms, 324 k-points): from 10 s (bands at 240 k-points) to 47 s (bands at 1,586 k-points) on 16 vCPUs (Intel Xeon), summing to 2.1 min.", "BoltzTraP2, band interpolation and Boltzmann transport, 4 runs (6 atoms): from 3 s (4 bands, 100 irreducible k-points) to 18 s (5 bands, 1,586 irreducible k-points) on 4 vCPUs (AMD EPYC), summing to 29 s.", "Together these used 37 vCPU-minutes."]}}